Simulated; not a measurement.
{"formula": "Cs3Cd2Br2Cl5", "space_group": "I4/mmm", "property": "Bader charges", "method": {"name": "r²SCAN+rVV10, with Bader's analysis of the density", "program": "our DFT code", "known_error": "In our tests on over 100 crystals, our DFT code's and VASP's mean charges of an element differed by 0.01 e in the median, and by about 0.3 e at most, in perchlorates, where our DFT code's match a calculation with all the electrons."}, "notes": ["A Bader charge is not an oxidation state: in a salt it's usually smaller, and in an alloy it also counts how the atoms share the space.", "Our own script averages the atoms' charges, and gives any maximum of the density on a bond between two like atoms of a non-metal or metalloid to those atoms.", "The remaining notes are on the crystal's structure and ground state.", "The gap of a halide in r²SCAN+rVV10 is typically 25 to 35% too narrow, by our tests."], "structure": {"cell": {"a": 5.259, "c": 27.724}, "sites": [["Cs", "2a", 0, 0, 0], ["Cs", "4e", 0, 0, 0.1773], ["Cd", "4e", 0, 0, 0.405], ["Br", "4e", 0, 0, 0.3071], ["Cl", "2b", 0, 0, 0.5], ["Cl", "8g", 0, 0.5, 0.0912]], "relaxed_in": "r²SCAN+rVV10", "starting_structure": "a calculated one from the Alexandria database"}, "values": {"mean_charges_e": {"Cs": 0.86, "Cd": 1.2, "Br": -0.71, "Cl": -0.71}, "mean_basin_volumes_Å3": {"Cs": 37.4, "Cd": 15.7, "Br": 43.1, "Cl": 29.4}}, "ground_state": {"method": "r²SCAN+rVV10", "program": "our DFT code", "energy_above_hull_meV_per_atom": 0, "magnetic_order": "none"}, "run_times": {"this_property": ["Our DFT code, r²SCAN+rVV10 single point with Bader charges (12 atoms, 100 k-points): 42 s on 4 vCPUs (Intel Xeon)."]}}